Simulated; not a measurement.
{"step": "C2H2* → CHC* + H*", "face": "β-Mo₂N(001)", "about": "Part of a network of reactions for the thermal atomic layer deposition of Mo2N on itself. The slab was cut from the crystal at rev-vdW-DF2's lattice (a = 4.244, c = 7.987 Å), and is 10.3 Å thick, with its lowest 67% of atoms held and Mo and N outermost. In rev-vdW-DF2 it had the lowest surface energy of 12 endings with the film's own formula, of 8 low-index faces that aren't polar, each in its smallest cell. In rev-vdW-DF2's tests of this slab with Cl, CO and an adatom, a finer k-mesh than the energies' moved an energy of adsorption by up to 0.03 eV (1.3%), a wider cell (where the site was the same) by 0.01 eV (0.4%), and more held layers by 0.01 eV (0.6%), where the percentages are of those energies' mean size. In rev-vdW-DF2 3.5% of the bulk crystal's phonon modes are imaginary, down to 125i cm⁻¹, so it may distort, though this slab didn't. By that functional's static energies this ending would take up more N wherever the film is stable, so a lone fragment here binds to a face that would probably be partly covered. Vibrations are taken on a rigid slab, so by the reduced mass the stretch of a bond to one of its N, other than H's, can be a quarter or more too low. The film is taken to be this form of the crystal, though it may grow in another, or be amorphous.", "method": "Plane-wave PAW DFT in our DFT code. rev-vdW-DF2 made the structures and vibrations, from starts that learned potentials proposed, and r²SCAN+rVV10, optB88-vdW and RPBE are single points on those structures. optB88-vdW is close kin to rev-vdW-DF2, so their agreement shows little, and RPBE has no dispersion, so it binds large fragments too weakly. A star marks what is adsorbed. Each fragment is alone in its cell on a clean face, where a film that grows is crowded and rough. Energies are electronic, with no zero-point energy unless they say so. The slab is Mo72N36, with its lowest 72 atoms held, in a cell of 1.08 nm² by 25 Å, with a dipole correction. Its k-mesh is 2×2 shifted for structures and 3×3 shifted for energies, which are extrapolated from a Gaussian smearing of 0.2 eV. Each energy had a search for lower electronic states. rev-vdW-DF2's also tested for a magnet, and the other methods have spin only where it found one. Wavenumbers are with the slab held still, so by the reduced mass the stretch of a bond to one of its atoms is too low, by up to about half where that atom is much the lighter. Reactants and products are each at their lowest found, and apart, from runs that aren't among those timed here. Free molecules and solids were relaxed in rev-vdW-DF2 too, in cells and meshes of their own, and each method has one cutoff for them and the slab. Atoms count as bonded within 1.22 times the sum of their covalent radii plus 0.1 Å, and hollows of different stacking aren't told apart.", "search": "The learned potential PET-MAD began 18 scans and 40 guesses with the bonds half made, and refined the lowest, which it also tried at 24 other places. Another learned potential climbed from 32 copies of the lowest tops. DFT tried 1 of the lowest paths, and a lower one may exist. Moves between sites and conformers are taken to be faster than the step. One calculator jumped between all these structures, which is the likely cause of any warning on its trajectory's energy.", "known_errors": ["Against 15 barriers of small molecules on Ru, Rh, Ir and NiAl, derived from measurements (three are those of functionals that match molecular beams, one of them RPBE), the mean absolute error was 0.41 eV (46% of the mean size) in rev-vdW-DF2, 0.50 (55%) in r²SCAN+rVV10, 0.35 (39%) in optB88-vdW and 0.16 (18%) in RPBE. On average rev-vdW-DF2 put the 7 from the gas 0.56 eV (77%) too low, the 5 splittings on the surface 0.29 eV (31%) too low and the 3 recombinations 0.28 eV (22%) too high. In rev-vdW-DF2, 29 differences between them of over 0.2 eV (0.87 on average) were 58% off, and 86% had the right sign. So rev-vdW-DF2 missed our pass mark (0.2 eV and 25%, with differences under 50% off and 85% right in sign). RPBE met it. Trends between faces are barely tested. No measured case had a halogen, a precursor or a large ligand, or was on Mo or a silicide.", "A random 162 steps were searched again on PET-MAD alone, about three times as hard and from another seed. In rev-vdW-DF2 its top was over 0.1 eV lower (about 14% of a typical barrier) in 24, and that much higher in 11. Only 10 of the lower ones were converged saddles that lead to the products, and those were at most 0.5 eV lower.", "As a test of the program alone, VASP made r²SCAN+rVV10 single points on the same structures for 1099 steps of smaller fragments without spin. Its barriers differed from our DFT code's by a mean 0.004 eV (0.6% of their mean size), and by at most 0.03."], "outcome": "The top is a saddle that was converged on DFT's forces, with a negative curvature along its mode. DFT relaxations from its two sides gave the structures before and after it. Those could stop at 0.05 eV/Å, so either may be a shelf and no true minimum.", "top_above_the_reactants_eV": {"rev-vdW-DF2": 0.33, "r²SCAN+rVV10": 0.33, "optB88-vdW": 0.4, "RPBE": 0.37, "range": "0.07 eV, 20% of their mean size (0.07 eV without RPBE)"}, "top_above_the_free_molecule_eV": {"rev-vdW-DF2": -2.43, "r²SCAN+rVV10": -2.6, "optB88-vdW": -2.26, "RPBE": -1.54, "range": "1.06 eV, 48% of their mean size (0.34 eV without RPBE)", "signs": "agree"}, "reaction_energy_eV": {"rev-vdW-DF2": -0.16, "r²SCAN+rVV10": -0.1, "optB88-vdW": -0.06, "RPBE": -0.06, "range": "0.10 eV, of values near zero (0.10 eV without RPBE)", "signs": "agree"}, "rates": {"about": "By transition-state theory, at kT/h over the highest in free energy of the top and the two sides, with no tunnelling, diffusion or count of equivalent paths. Where two fragments meet, a constant is per site, and is to be multiplied by both coverages. The adsorbate's atoms vibrate harmonically on a rigid slab, with imaginary modes and those under 50 cm⁻¹ raised to that, which understates the entropy of what is loosely bound.", "°C": [200, 300, 400], "forward": {"rev-vdW-DF2_zero_point_change_to_the_top_eV": -0.1, "rev-vdW-DF2_prefactor_over_the_top_at_300_°C_per_s": "7.0e+12", "log10_rate_constant_per_s": {"rev-vdW-DF2": [10.4, 10.9, 11.2], "r²SCAN+rVV10": [10.4, 10.8, 11.2], "optB88-vdW": [9.6, 10.2, 10.6], "RPBE": [9.9, 10.5, 10.9], "range": [0.8, 0.7, 0.6], "range_without_RPBE": [0.8, 0.7, 0.6]}}, "backward": {"rev-vdW-DF2_zero_point_change_to_the_top_eV": 0.04, "rev-vdW-DF2_prefactor_over_the_top_at_300_°C_per_s": "4.6e+12", "log10_rate_constant_per_s": {"rev-vdW-DF2": [7.1, 8.0, 8.7], "r²SCAN+rVV10": [7.6, 8.5, 9.1], "optB88-vdW": [7.3, 8.3, 8.9], "RPBE": [7.6, 8.5, 9.1], "range": [0.5, 0.5, 0.4], "range_without_RPBE": [0.5, 0.5, 0.4]}}, "from_the_gas": {"about": "Of an ideal gas that is trapped at every collision, and then either leaves or takes this step, on 15 sites a nm².", "collisions_per_site_and_s_at_10_Pa": [16000.0, 14000.0, 13000.0], "log10_chance_per_collision": {"rev-vdW-DF2": [0.0, 0.0, 0.0], "r²SCAN+rVV10": [0.0, 0.0, 0.0], "optB88-vdW": [0.0, 0.0, 0.0], "RPBE": [0.0, 0.0, 0.0], "range": [0.0, 0.0, 0.0], "range_without_RPBE": [0.0, 0.0, 0.0]}}}, "in_rev-vdW-DF2": {"apart": {"C2H2*": "C to 2 Mo (×2)", "CHC*": "C to 4 Mo; C to 2 Mo", "H*": "H to 4 Mo"}, "along_the_path": {"before": {"eV_against_the_top_on_the_structures_mesh": -0.34, "parting_C3–H4_Å": 1.11, "bonded": "C to 2 Mo (×2)"}, "top": {"eV_against_the_top_on_the_structures_mesh": 0.0, "parting_C3–H4_Å": 1.57, "bonded": "C to 2 Mo; C to 4 Mo; H to 1 Mo"}, "after": {"eV_against_the_top_on_the_structures_mesh": -0.29, "parting_C3–H4_Å": 2.5, "bonded": "C to 2 Mo; C to 4 Mo; H to 1 Mo"}}, "at_the_top": {"bonds_to_the_slab_Å": {"C1–Mo(s)": [2.16, 2.36], "C3–Mo(s)": [2.11, 2.21, 2.38, 2.54], "H4–Mo(s)": [1.79]}, "own_bonds_Å": {"C1–H2": 1.09, "C1–C3": 1.37}, "bader_charge_e": -1.11, "bader_charges_e": {"C1": -0.43, "H2": 0.09, "C3": -0.62, "H4": -0.15}, "work_function_eV": {"clean": 4.15, "with_it": 4.17}, "d_band_centre_of_the_bonded_atoms_when_clean_eV": -0.3, "largest_move_of_a_slab_atom_Å": 0.16, "wavenumbers_cm-1": "766i 280 312 345 396 466 534 747 887 1336 1614 3073", "structure_Å": "C1 0.00 0.00 1.44; H2 0.46 -0.34 2.37; C3 -1.19 -0.29 0.84; H4 -2.15 -1.34 1.50; Mo(s) 0.53 1.22 -0.26; Mo(s) 0.49 -1.60 -0.22; Mo(s) -2.41 -1.62 -0.25; Mo(s) -2.35 1.23 -0.26"}}, "notes": ["No barrier was sought between the gas and its adsorbed state."], "run_times": ["a search for a fragment's poses with the learned potential PET-MAD (112 atoms): 255 s on 16 vCPUs (AMD EPYC).", "a search for a step's saddles with the learned potential PET-MAD (112 atoms): 746 s on 16 vCPUs (AMD EPYC).", "rev-vdW-DF2 search for a saddle and its ends in our DFT code, with the learned potential PET-MAD choosing the steps (112 atoms): 780 s on 16 vCPUs (AMD EPYC).", "rev-vdW-DF2 relaxation of a slab in our DFT code (108 atoms): 56 s on 16 vCPUs (AMD EPYC).", "rev-vdW-DF2 single point on a slab in our DFT code, with a search for lower electronic states, 3 runs (108 to 112 atoms): 35 to 1,628 s each on 16 vCPUs (AMD EPYC, Intel Xeon).", "r²SCAN+rVV10 single point on a slab in our DFT code, with a search for lower electronic states, 2 runs (108 to 112 atoms): 332 to 480 s each on 16 vCPUs (Intel Xeon).", "optB88-vdW single point on a slab in our DFT code, with a search for lower electronic states, 2 runs (108 to 112 atoms): 71 to 247 s each on 16 vCPUs (AMD EPYC, Intel Xeon).", "RPBE single point on a slab in our DFT code, with a search for lower electronic states, 2 runs (108 to 112 atoms): 128 to 180 s each on 16 vCPUs (Intel Xeon).", "searches for saddles and their ends with a learned potential, and not DFT (112 atoms): 25 s on one shared H100.", "rev-vdW-DF2 force constants of an adsorbate by finite differences in our DFT code (112 atoms): 539 s on 16 vCPUs (AMD EPYC)."]}